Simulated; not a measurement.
{"formula": "ZrF4", "space_group": "P2_1/c", "property": "point defect", "of": {"defect": "O on F's site", "site": ["F", "4e", 0.0053, 0.0399, 0.7086]}, "method": {"name": "HSE06 supercell at one k-point, with the atoms held where r²SCAN left them after a search in PBEsol, and corrected for its size", "program": "VASP 6.6.1, with our DFT code for the band gap and the permittivities, and pydefect 0.10.1 for the correction", "known_error": "Only two deep acceptors' levels were checked, which were 0.06 and 0.13 eV deeper than measured."}, "notes": ["Only the nearest neighbours are listed, so longer bonds may be left out.", "The remaining notes are on the crystal's structure and ground state.", "The measured crystal that matches it was made under high pressure, and may be only metastable at normal pressure.", "The gap of a halide in r²SCAN is typically 25 to 35% too narrow, by our tests."], "caution": "Some of these results are doubtful; see the notes after them.", "values": {"host_band_gap_eV": 7.84, "stable_charges": [2, 1, 0, -1], "transition_levels": [{"charges": "+2/+1", "above_valence_band_eV": 0.91, "below_conduction_band_eV": 6.93}, {"charges": "+1/0", "above_valence_band_eV": 2.04, "below_conduction_band_eV": 5.8}, {"charges": "0/-1", "above_valence_band_eV": 3.57, "below_conduction_band_eV": 4.27}]}, "structure": {"cell": {"a": 5.589, "b": 5.602, "c": 7.98, "beta": 105.91}, "sites": [["Zr", "4e", 0.2117, 0.1666, 0.1698], ["F", "4e", 0.0053, 0.0399, 0.7086], ["F", "4e", 0.1414, 0.6578, 0.5213], ["F", "4e", 0.3131, 0.2405, 0.4522], ["F", "4e", 0.4827, 0.0423, 0.7348]], "relaxed_in": "r²SCAN", "starting_structure": "a measured one from the Crystallography Open Database"}, "ground_state": {"method": "r²SCAN", "program": "our DFT code", "energy_above_hull_meV_per_atom": 0, "magnetic_order": "none"}, "notes_on_the_results": {"notes": ["Charges from +3 to −1 were calculated, in a supercell of 80 atoms whose images lie 10.1 Å apart. There, at one mean-value k-point, away from Γ, VASP relaxed 17 defect structures with PBEsol, and then, with r²SCAN, the best at each charge that the defect held. A relaxation stops, often at its first step in the second functional, once it is predicted to gain under 4 meV more in the first or 8 meV in the second, and that gain is counted. One that runs out of steps may have up to 50 meV left. The size correction (after Kumagai and Oba) uses a static permittivity of 8.7 to 12.4 by axis. Of three sites it is on the one that is lowest at a charge of −1, by 0.09 and 0.41 eV in PBEsol. Its other charges were started only there, and on another site its levels may differ. Of the four sites that F has, only three were calculated.", "VASP then ran HSE06 on four of the defect's structures and on the perfect cell, with the atoms held. Those are the states that were stable in r²SCAN or might become so, and the hybrid hasn't tested any other charge. The valence-band top is the perfect cell's highest level, moved by r²SCAN's step from its k-point to the true top, and the gap of 7.8 eV is HSE06's by our DFT code.", "As the Fermi level rises through the gap, the defect's charge goes from +2 to +1, then 0, then −1. (+2/+1) lies 0.91 eV above the valence-band top and 6.93 eV below the conduction-band bottom. (+1/0) lies 2.04 eV above the valence-band top and 5.80 eV below the conduction-band bottom. (0/−1) lies 3.57 eV above the valence-band top and 4.27 eV below the conduction-band bottom.", "Counting from the valence-band top, the study from r²SCAN's energies, in the same gap, has (+2/+1) at 1.02 eV; (+1/0) at 1.94 eV; (0/−1) at 3.53 eV.", "At a charge of −1, it has 2 Zr at 1.94 Å and 3 F at 2.51 to 2.62 Å, where F had 2 Zr at 2.09 Å and 3 F at 2.45 to 2.53 Å. At a charge of 0, with one unpaired electron and 85% of the atoms' spin on one O, it has 2 Zr at 2.11 Å and 3 F at 2.39 to 2.49 Å, where F had 2 Zr at 2.09 Å and 3 F at 2.45 to 2.53 Å. At a charge of +1, it has 3 F at 1.49 to 2.56 Å and 2 Zr at 2.16 to 2.26 Å, where F had 2 Zr at 2.09 Å and 3 F at 2.45 to 2.53 Å, and one F atom has moved 1.1 Å towards the defect's site. At a charge of +2, with one unpaired electron and 81% of the atoms' spin on one O, it has 3 F at 1.41 to 2.49 Å, where F had 2 Zr at 2.09 Å and 3 F at 2.45 to 2.53 Å (of which 2 Zr are now 2.38 to 2.46 Å away), and one F atom has moved 1.2 Å towards the defect's site.", "At a charge of +2, HSE06 leaves a force of 1.9 eV/Å, net of any in the perfect cell, on an atom, so that state might gain up to some tenths of an eV by relaxing.", "In the study in r²SCAN, the last hole at a charge of +2 and +1 is bound hardly more deeply, if at all, than one that traps itself in the perfect crystal, which gains 2.01 eV with its self-interaction avoided. So it may belong or pass to the host, and those charges may not be stable. HSE06 often makes so wide a gap too narrow, by a few tenths of an eV or, in the widest, by over 2 eV, so levels may lie further from one edge or both than is given, and one just inside the true gap may be missed."]}, "run_times": {"this_property": ["Our DFT code, r²SCAN single point (20 atoms, 40 k-points): 8 s on 4 vCPUs (AMD EPYC).", "Our DFT code, HSE06 single point with band energies (20 atoms, 24 k-points, bands at 4 k-points): 82 s on 16 vCPUs (AMD EPYC).", "Our DFT code, r²SCAN single point with band energies (20 atoms, 90 k-points, bands at 4 k-points): 16 s on 4 vCPUs (AMD EPYC).", "Our DFT code, r²SCAN DFPT Γ-point phonons, permittivity and Born charges with their ground state (20 atoms, 40 k-points, further k-points of its own for the field's response): 41 s on 16 vCPUs (AMD EPYC).", "pydefect, finite-size charge corrections, 21 runs: 2 to 3 s each on 4 vCPUs (AMD EPYC), summing to 51 s.", "Its runs, timed or not, include those on the perfect crystal, and the semilocal search for the defect's structures."]}}